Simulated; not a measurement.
{"formula": "Cu4O3", "space_group": "I4_1/amd", "property": "refractive index and optical absorption", "method": {"name": "r²SCAN by independent particles, moved to HSE06's gap, without excitons, local fields, phonons or spin–orbit coupling", "program": "dft", "known_error": "We have no test on magnets, and in our tests on 54 other crystals with direct gaps over 1.2 eV, it missed the refractive index measured below the gap by 3% on average."}, "notes": ["The onsets share the error of HSE06's gap. In our tests on nine magnetic oxides of copper, HSE06's gap was always wider than the measured one, by 1.4 eV on average.", "The remaining notes are on the crystal's structure and ground state.", "r²SCAN binds monovalent Cu in oxides too weakly against divalent Cu and the metal, by about 0.1 eV for each Cu atom in our test against measurement. So it makes Cu₂O unstable against CuO and Cu, though the real one is stable.", "r²SCAN can choose the wrong magnetic order, or give one to a crystal that really has none."], "caution": "Some of these results are doubtful; see the notes after them.", "values": {"refractive_index_at_long_wavelengths": 2.56, "electronic_permittivity": 6.55, "refractive_index_at_589_nm": 2.86, "refractive_index_at_589_nm_by_polarisation": {"across c": 2.8, "along c": 2.96}, "birefringence_at_long_wavelengths": 0.114, "birefringence_at_589_nm": 0.155, "abbe_number": null, "onset_of_direct_absorption_at_1_per_μm_eV": 2.57, "onset_above_band_gap_eV": 0.07, "onset_of_direct_absorption_at_10_per_μm_eV": 2.9, "direct_absorption_at_589_nm_per_μm": 0, "efficiency_of_an_ideal_solar_cell_0.5_μm_thick_by_direct_absorption_percent": 10.9}, "structure": {"origin_choice": 2, "cell": {"a": 5.799, "c": 9.845}, "sites": [["Cu", "8c", 0, 0, 0], ["Cu", "8d", 0, 0, 0.5], ["O", "4a", 0, 0.75, 0.125], ["O", "8e", 0, 0.25, 0.1366]], "relaxed_in": "r²SCAN", "starting_structure": "a measured one from the Crystallography Open Database"}, "measured": ["The measured optical gap is 1.37 eV, the onset of strong absorption, above a weaker tail, at room temperature, by optical absorption, on a film, taken here to be of the form with space group I4_1/amd (Wang et al., Physical Review B, 2016).", "A measured optical gap includes the effect of vibrations, which usually narrow it, by as much as 1 eV in the widest gaps. The exciton's binding lowers it too, and only some calculations include that. It can lie above a calculated one where the gap is indirect or forbidden, or where it is read from a Tauc plot, which depends on the kind of transition that is assumed."], "ground_state": {"method": "r²SCAN", "program": "dft", "energy_above_hull_meV_per_atom": 13, "magnetic_order": "antiferromagnetic"}, "notes_on_the_results": {"notes": ["Every transition is moved up by 1.78 eV, which makes the least direct gap 2.50 eV, as in HSE06. That is also its band gap.", "The transition across r²SCAN's least direct gap is forbidden or nearly so: its Kane energy 2|p|²/m is under 0.01 eV. The first transition at that point whose mean Kane energy is 1 eV or more lies 1.55 eV higher.", "The polarisations' onsets lie close together: their spread, from where one reaches 1 per μm to where all do, is 0.05 eV.", "Up to 9 eV, the mean ε₂, smoothed, has peaks of 11 at 3.1 eV and 7.7 at 7.1 eV.", "The mean index rises by 0.4479 from 656 to 486 nm, for an Abbe number of 4.1, which doesn't count, since the crystal absorbs at or near those wavelengths.", "Sunlight (AM1.5G) offers 6.2 mA/cm² above the band gap of 2.50 eV, of which a film 500 nm thick on a mirror, with no reflection at its front, absorbs 5.4. With only the radiative loss of a perfect absorber with that gap, a film's efficiency would be 10.9%. That is as uncertain as the absorption near the edge.", "The shift exceeds the gap that it corrects, so the strength of the absorption near the edge is uncertain. Where that absorption is strong, the index is uncertain too, even at long wavelengths. In a magnet one shift for all transitions is crude, and those within an ion's own shell, which colour many such crystals, are missing. Its magnetic order, with its orbitals, has less symmetry than the given structure, and so adds to any difference between polarisations. Domains, or warmth, would average that part out.", "The order of its spins splits polarisations that the given structure makes alike, so the spread of the onsets is unsure, and the birefringence may owe something to that order.", "The remaining notes are on the crystal's structure and ground state.", "In its magnetic order, a distortion strains the crystal by up to 0.4% and shifts atoms by up to 0.02 Å, which is averaged out in the structure that is given.", "Without a U, the gap in r²SCAN of a compound with moments on an open d shell can be several times too narrow."]}, "run_times": {"this_property": ["HSE06 single point with band energies (28 atoms, 32 k-points, bands at 1 k-point, spin-polarised): 6.2 min on 32 vCPUs (AMD EPYC).", "r²SCAN single point with independent-particle optics, 2 runs (28 atoms, 128 k-points, spin-polarised): 50 s (1 k-point for the optics, 35 empty bands) and 23 min (76 empty bands) on 16 vCPUs (AMD EPYC).", "Together these used 9.6 vCPU-hours."]}}